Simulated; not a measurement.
{"formula": "Cs2CrIF6", "space_group": "I4/mmm", "property": "relaxed structure and formation energy", "method": {"name": "r²SCAN+U (U = 1 eV on Cr)", "program": "dft", "known_error": "On oxides and halides with a U in our tests, it missed measured formation enthalpies by 0.03 eV per atom and volumes by 1% on average. Its competing phases and elements may have used any of our builds. Put on one zero, their energies agreed within 0.13 meV per atom in nine of ten, but about one magnetic run in fifty ended in another state."}, "notes": ["A learned potential took the relaxation's first steps, and DFT finished it. No distortion of lower symmetry was looked for, except any that an order of spins or orbitals brings, so the crystal may be unstable against one.", "The values with spin–orbit coupling rest on a further run, with no atom moved and the spins started along c. All the others leave it out.", "The hull is built from a list of measured and predicted phases of these elements, in the same method. Most of those were relaxed by a learned potential and then loosely by DFT, which in a few left the potential's cell as it was.", "The energies of the metals with a U, and of O₂, F₂ and Cl₂, each have a shift that is fitted to measured formation enthalpies.", "In our tests on fluorides of Cr and Co, the method favoured the metal's higher valence by about 0.2 eV per metal atom, which bears on the energy above the hull.", "A label such as F1 counts that element's sites, in the structure's order.", "The formation energy is relative to bcc Cs, Cr's fitted energy, solid I₂ and F₂'s fitted energy.", "Our list of phases has no other structure of this formula, so none was compared.", "In our tests on five chlorides and bromides, the gap in r²SCAN with a U was up to 1.5 eV too narrow. We have tested no fluoride, whose gap may be several eV too narrow.", "r²SCAN+U can choose the wrong magnetic order, or give one to a crystal that really has none."], "caution": "Some of these results are doubtful; see the notes after them.", "structure": {"cell": {"a": 7.197, "c": 8.18}, "sites": [["Cs", "4d", 0, 0.5, 0.25], ["Cr", "2a", 0, 0, 0], ["I", "2b", 0, 0, 0.5], ["F", "4e", 0, 0, 0.242], ["F", "8h", 0.1852, 0.1852, 0]], "relaxed_in": "r²SCAN+U (U = 1 eV on Cr)", "before_relaxation": {"source": "a calculated one from the Alexandria database", "space_group": "I4/mmm", "cell": {"a": 7.325, "c": 8.311}, "sites": [["Cs", "4d", 0, 0.5, 0.25], ["Cr", "2a", 0, 0, 0], ["I", "2b", 0, 0, 0.5], ["F", "4e", 0, 0, 0.2442], ["F", "8h", 0.1857, 0.1857, 0]]}}, "values": {"formation_energy_eV_per_atom": -2.587, "energy_above_hull_meV_per_atom": 119, "band_gap_eV": 1.43, "gap_is_direct": false, "least_direct_gap_eV": 1.46, "density_g_per_cm3": 4.38, "volume_Å3_per_atom": 21.19, "magnetic_order": "ferromagnetic", "kind_of_order_is_decided_in_this_method": false, "net_moment_μB_per_formula_unit": 3.0, "formation_energy_with_spin_orbit_eV_per_atom": -2.591, "band_gap_with_spin_orbit_eV": 1.47, "dimensions_of_bonding": 3, "is_polar": false, "nearest_neighbours_Å": {"Cr–F": 1.89, "I–F": 2.11, "Cs–F": 3.33}, "neighbours": {"Cs": "12 F (8 at 3.33 and 4 at 3.60 Å)", "Cr": "6 F (4 at 1.89 and 2 at 1.98 Å) [CrF₆ octahedron]", "I": "2 F at 2.11 Å (180° apart)", "F1": "1 Cr at 1.98 Å, 1 I at 2.11 Å (Cr–F–I 180°) and 4 Cs at 3.60 Å", "F2": "1 Cr at 1.89 Å and 4 Cs at 3.33 Å"}, "lowest_mixture_of_other_formulas": [{"formula": "Cs2CrF5", "space_group": "P4/mmm", "share_of_atoms": 0.747, "formation_energy_eV_per_atom": -3.122, "structure_is_by_analogy": true}, {"formula": "CsI3F16", "space_group": "P-43n", "share_of_atoms": 0.133, "formation_energy_eV_per_atom": -1.875, "structure_is_from": "the Materials Project"}, {"formula": "I2", "share_of_atoms": 0.08}, {"formula": "CsCrF4", "space_group": "P-62m", "share_of_atoms": 0.04, "formation_energy_eV_per_atom": -3.119, "structure_is_from": "the Materials Project"}], "energy_above_that_mixture_meV_per_atom": 119}, "notes_on_the_results": {"notes": ["Another state ties with parallel spins, which are shown by convention.", "The lowest orders that were compared lie within 1 meV per magnetic atom of each other, so in this method the crystal would order only below about 10 K, if at all, unless other pairs of spins couple more strongly.", "The magnetic order is undecided, since the lowest states are too close to rank with confidence.", "The gap depends on the order: in r²SCAN+U and on the same k-points, another state, with opposed spins and no net moment, has a gap that is 0.18 eV wider.", "Occupations of the d shells' natural orbitals, out of 1 for each spin, with U = 1 eV on Cr: Cr, majority 0.97 × 3, 0.27, 0.20 and minority 0.22, 0.17, 0.11, 0.09 × 2.", "The band gap is indirect, from Γ to a point near k = (0, 0, 0.49). Both edges of the gap belong to the majority spin. The least direct gap within one spin lies at a point near k = (0, 0, 0.48). Here k is in the reciprocal axes of the conventional cell."]}, "run_times": {"relaxation_and_ground_state": ["The learned potential PET-OMat, first guess at the structure, which DFT may not use (10 atoms): 11 s on 4 vCPUs (AMD EPYC).", "r²SCAN+U single point, 8 runs (spin-polarised): from 8 s (10 atoms, 3×3×3 k-mesh, light settings) to 27 s (10 atoms, 192 k-points) on 4 vCPUs (Intel Xeon), summing to 2.4 min.", "r²SCAN+U single point (20 atoms, 108 k-points, spin-polarised): 26 s on 16 vCPUs (Intel Xeon).", "r²SCAN+U relaxation (10 atoms, 75 k-points, spin-polarised, 5 steps): 30 s on 4 vCPUs (Intel Xeon).", "r²SCAN+U single point (10 atoms, 3×3×3 k-mesh, light settings): 11 s on 4 vCPUs (Intel Xeon).", "r²SCAN+U single point with band energies (10 atoms, 6×6×6 k-mesh, bands at 37 k-points, spin-polarised): 9 s on 16 vCPUs (Intel Xeon).", "r²SCAN+U single point with band energies, 2 runs (10 atoms, spin-polarised): 13 s (3×3×3 k-mesh, bands at 12 k-points) and 32 s (6×6×6 k-mesh, bands at 10 k-points) on 4 vCPUs (Intel Xeon).", "r²SCAN+U+SOC single point with band energies (10 atoms, 3×3×3 k-mesh, bands at 12 k-points): 36 s on 4 vCPUs (Intel Xeon).", "Together these used 28 vCPU-minutes."]}}